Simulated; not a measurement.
{"formula": "MnO2", "space_group": "Pbcn", "property": "altermagnetism and spin splitting", "method": {"name": "r²SCAN+U (U = 1.7 eV on Mn)", "program": "dft", "known_error": "Its classing of a given order agreed with a second analysis for all 137 antiferromagnets in our tests, and r²SCAN overstated the largest splitting by 40% in the one metal that we set against photoemission (Yang et al., arXiv:2405.12575)."}, "notes": ["These values belong to the calculated collinear order, which may well not be the real one, and another order would have others.", "The remaining notes are on the crystal's structure and ground state.", "In our tests on oxides, the gap in r²SCAN with a U missed measured ones by 0.5 eV on average, and was about as often too wide as too narrow.", "r²SCAN+U can choose the wrong magnetic order, or give one to a crystal that really has none."], "caution": "Some of these results are doubtful; see the notes after them.", "values": {"is_altermagnet": true, "largest_spin_moment_within_a_sphere_μB": 2.51, "wave_type": "d", "mean_splitting_in_the_top_1_eV_of_filled_states_eV": 0.056, "mean_splitting_in_the_bottom_1_eV_of_empty_states_eV": 0.087, "largest_splitting_in_those_filled_states_eV": 0.333, "is_clearly_below_other_sorts_of_order": false, "best_other_order_less_best_altermagnet_meV_per_magnetic_atom": null}, "measured": ["Measured on MnO2 (rutile, P42/mnm): ordered moment 2.34 μB (for Mn, neutron scattering)."], "structure": {"cell": {"a": 4.285, "b": 5.309, "c": 4.81}, "sites": [["Mn", "4c", 0, 0.1419, 0.25], ["O", "8d", 0.2336, 0.114, 0.5791]], "relaxed_in": "r²SCAN+U (U = 1.7 eV on Mn)", "starting_structure": "a calculated one from the Open Quantum Materials Database"}, "ground_state": {"method": "r²SCAN+U", "program": "dft", "energy_above_hull_meV_per_atom": 18, "magnetic_order": "antiferromagnetic"}, "notes_on_the_results": {"notes": ["In the calculated order, spins are parallel out to 2.84 Å, and opposed in all of the Mn–Mn pairs at 3.42 Å and in none at 4.28 Å. The real crystal's pattern can be another.", "It is an altermagnet, of d-wave type. No translation or inversion takes one spin's atoms to the other's, but a twofold screw rotation does. So the two spins' bands are split, with a sign that changes across two surfaces through Γ. Of the orders that were searched, the best that isn't an altermagnet came out no higher than it. That compares the best order of each sort on the structure and k-points of the search's rougher runs, and so leaves out what each gains by relaxing. An order that alternates from cell to cell is no altermagnet. For each of the 7 distinct ways to double the cell, the one that is most like this order was also run, with no atom moved from this order's own relaxed structure. The lowest of those, which alternates across the (010) planes, lies within 0.5 meV per Mn of it, which is too close to rank.", "The splittings leave out spin–orbit coupling, and are between each band and the same band of the other spin at its k-point. A mean splitting is over a mesh of 1,009 k-points that is skewed to keep off the planes where symmetry allows no splitting. The largest splitting found in the top 1 eV of the filled states is 0.33 eV, between −1.01 and −0.67 eV from the valence top, at a point near k = (0.11, 0.44, 0.26). Bands are paired in order of energy, which understates a splitting where they cross. Here k is in the reciprocal axes of the conventional cell.", "The remaining notes are on the crystal's structure and ground state.", "The crystal lies 18 meV per atom above another structure of this formula, a measured one (COD 1514234) in space group P4_2/mnm."]}, "run_times": {"this_property": ["r²SCAN+U single point with band energies (12 atoms, 360 k-points, bands at 504 k-points, spin-polarised): 12 s on 16 vCPUs (AMD EPYC).", "r²SCAN+U single point (12 atoms, 192 k-points, spin-polarised): 28 s on 4 vCPUs (Intel Xeon).", "r²SCAN+U single point, 7 runs (24 atoms, 96 k-points, spin-polarised): 8 to 21 s each on 16 vCPUs, summing to 99 s.", "Together these used 31 vCPU-minutes."]}}